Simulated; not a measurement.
{"formula": "La2CoPdO6", "space_group": "P2_1/c", "property": "refractive index and optical absorption", "method": {"name": "r²SCAN+U by independent particles, moved to HSE06's gap, without excitons, local fields, phonons or spin–orbit coupling", "program": "dft", "known_error": "We have no test on magnets, and in our tests on 54 other crystals with direct gaps over 1.2 eV, it missed the refractive index measured below the gap by 3% on average."}, "notes": ["In a magnet one shift for all transitions is crude, and those within an ion's own shell, which colour many such crystals, are missing. r²SCAN+U misplaces the f levels of La, so the transitions from or to them are unreliable.", "The onsets share the error of HSE06's gap. In our tests on 44 magnetic insulators of 3d metals, HSE06 missed the measured gap, mostly an edge of absorption, by 0.7 eV on average, and was usually too wide.", "The remaining notes are on the crystal's structure and ground state.", "In our tests on oxides, the gap in r²SCAN with a U missed measured ones by 0.5 eV on average, and was about as often too wide as too narrow.", "r²SCAN+U can choose the wrong magnetic order, or give one to a crystal that really has none."], "values": {"refractive_index_at_long_wavelengths": 2.64, "electronic_permittivity": 6.94, "refractive_index_at_589_nm": 3.02, "refractive_index_at_589_nm_by_polarisation": {"at 8° from a": 2.98, "along b": 3.04, "nearly perpendicular to the ab plane": 3.04}, "birefringence_at_long_wavelengths": 0.026, "birefringence_at_589_nm": 0.058, "abbe_number": null, "onset_of_direct_absorption_at_1_per_μm_eV": 2.56, "onset_above_band_gap_eV": 0.29, "onset_of_direct_absorption_at_10_per_μm_eV": 2.7, "direct_absorption_at_589_nm_per_μm": 0, "efficiency_of_an_ideal_solar_cell_0.5_μm_thick_by_direct_absorption_percent": 10.3}, "structure": {"cell": {"a": 5.567, "b": 5.666, "c": 9.663, "beta": 125.21}, "sites": [["La", "4e", 0.24, 0.0439, 0.7501], ["Co", "2a", 0, 0, 0], ["Pd", "2d", 0.5, 0, 0.5], ["O", "4e", 0.1654, 0.2054, 0.4561], ["O", "4e", 0.2484, 0.7121, 0.4537], ["O", "4e", 0.336, 0.0214, 0.2518]], "relaxed_in": "r²SCAN+U (U = 2.3 eV on Co)", "starting_structure": "a calculated one from the Alexandria database"}, "ground_state": {"method": "r²SCAN+U", "program": "dft", "energy_above_hull_meV_per_atom": 0, "magnetic_order": "antiferromagnetic"}, "notes_on_the_results": {"notes": ["Every transition is moved up by 0.82 eV, which makes the least direct gap 2.28 eV, as in HSE06. That is also its band gap, to within 0.02 eV.", "The transition across r²SCAN+U's least direct gap is forbidden or nearly so: its Kane energy 2|p|²/m is under 0.01 eV. The first transition at that point whose mean Kane energy is 1 eV or more lies 0.66 eV higher.", "The polarisations' onsets lie close together: their spread, from where one reaches 1 per μm to where all do, is 0.01 eV.", "Up to 9 eV, the mean ε₂, smoothed, has peaks of 13 at 2.9 eV and 4.8 at 7.2 eV.", "The mean index rises by 0.6858 from 656 to 486 nm, for an Abbe number of 3.0, which doesn't count, since the crystal absorbs at or near those wavelengths.", "Sunlight (AM1.5G) offers 9.5 mA/cm² above the band gap of 2.27 eV, of which a film 500 nm thick on a mirror, with no reflection at its front, absorbs 5.7. With only the radiative loss of a perfect absorber with that gap, a film's efficiency would be 10.3%."]}, "run_times": {"this_property": ["HSE06 single point with band energies (40 atoms, 18 k-points, bands at 8 k-points, spin-polarised): 2.4 min on 32 vCPUs (AMD EPYC).", "r²SCAN+U single point with independent-particle optics, 2 runs (40 atoms, 80 k-points, spin-polarised): 2.0 min (1 k-point for the optics, 186 empty bands) and 73 min (247 empty bands) on 16 vCPUs (AMD EPYC).", "Together these used 21 vCPU-hours."]}}